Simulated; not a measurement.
{"formula": "RbNa2Cu3As2", "space_group": "R-3m", "property": "orbital make-up of the electronic states", "method": {"name": "r²SCAN, with Löwdin's projections of the states", "program": "our DFT code", "known_error": "In our tests on 61 crystals, our DFT code and VASP agreed within 0.05 eV on a centre and 1 point on a share nine times in ten, but another choice of orbitals often changes a share by 10 to 60% of itself, and typically moves a centre by 0.1 eV, or by 0.3 for an early metal's d and 0.7 for a metal's p."}, "notes": ["Our DFT code projects the states on free atoms' orbitals, made orthogonal by Löwdin's method, and our own script averages over energy, so counts and shares are approximate.", "A shell's centre is the mean energy of the middle 80% of its filled states, over all its element's atoms, and its marks are the means around their 10% and 90% points. Its count includes its share of the bonds, so a formally empty shell has one too.", "Energies are from the valence-band top, and states are counted down to −12 eV, or −17 for Rb 4p, As 4s and As 4p. A shell may have gaps between its marks, so its centre is a mean and needn't be a level. Weight in a distant band can pull a mark far out, and the centre too.", "The shares of the highest filled and the lowest empty state are means over any states that are degenerate with them. Those within 0.3 eV can differ, since a flatter band nearby can outweigh that state.", "These states are calculated without spin–orbit coupling, which would split Rb 4p."], "caution": "Some of these results are doubtful; see the notes after them.", "structure": {"cell": {"a": 5.352, "c": 20.884}, "sites": [["Rb", "3a", 0, 0, 0], ["Na", "6c", 0, 0, 0.4173], ["Cu", "9d", 0.5, 0, 0.5], ["As", "6c", 0, 0, 0.2512]], "relaxed_in": "r²SCAN", "starting_structure": "a calculated one, made by putting other elements into a structure from the Materials Project or the Crystallography Open Database and relaxing it with the learned potential PET-OMat"}, "values": {"filled_shells": {"Rb 4p": {"electrons_per_atom": 6.0, "centre_eV": -11.95, "lower_mark_eV": -12.1, "upper_mark_eV": -11.5}, "Cu 3d": {"electrons_per_atom": 9.8, "centre_eV": -2.58, "lower_mark_eV": -3.6, "upper_mark_eV": -1.6}, "As 4s": {"electrons_per_atom": 1.7, "centre_eV": -10.58, "lower_mark_eV": -11.5, "upper_mark_eV": -6.3}, "As 4p": {"electrons_per_atom": 4.5, "centre_eV": -2.41, "lower_mark_eV": -4.4, "upper_mark_eV": -0.7}}, "shares_within_0.3_eV_of_the_valence_band_top_percent": {"As 4p": 45, "Cu 3d": 41, "the rest": 14}, "shares_within_0.3_eV_of_the_conduction_band_bottom_percent": {"As 4p": 11, "Cu 3d": 3, "As 4s": 2, "the rest": 84}, "shares_of_the_highest_filled_state_percent": {"As 4p": 46, "Cu 3d": 42, "the rest": 12}, "shares_of_the_lowest_empty_state_percent": {"As 4p": 10, "As 4s": 3, "the rest": 87}}, "ground_state": {"method": "r²SCAN", "program": "our DFT code", "energy_above_hull_meV_per_atom": 0, "magnetic_order": "none"}, "notes_on_the_results": {"notes": ["The highest energy at which Rb 4p holds most of the states is −11.85 eV, and the next band begins 0.35 eV above that.", "The rest of the states lies in shells that aren't named, such as most elements' outer s, or in no orbital, as between the atoms. At the conduction-band bottom it is so large that the named shells are a poor description. Most metals' empty p shells aren't projected on, so their neighbours' counts and shares take in part of that weight.", "The remaining notes are on the crystal's structure and ground state.", "At its size, the gap in r²SCAN is typically 20 to 40% too narrow, by our tests, and can be under half the real one."]}, "run_times": {"this_property": ["Our DFT code, r²SCAN single point with density of states (8 atoms, 7×7×7 k-mesh, 12×12×12 k-mesh for the density of states): 9 s on 16 vCPUs (AMD EPYC)."]}}